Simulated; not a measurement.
{"formula": "NaAuH3", "space_group": "P-1", "property": "orbital make-up of the electronic states", "method": {"name": "r²SCAN+rVV10, with Löwdin's projections of the states", "program": "our DFT code", "known_error": "In our tests on 61 crystals, our DFT code and VASP agreed within 0.05 eV on a centre and 1 point on a share nine times in ten, but another choice of orbitals often changes a share by 10 to 60% of itself, and typically moves a centre by 0.1 eV, or by 0.3 for an early metal's d and 0.7 for a metal's p."}, "notes": ["Our DFT code projects the states on free atoms' orbitals, made orthogonal by Löwdin's method, and our own script averages over energy, so counts and shares are approximate.", "A shell's centre is the mean energy of the middle 80% of its filled states, over all its element's atoms, and its marks are the means around their 10% and 90% points. Its count includes its share of the bonds, so a formally empty shell has one too.", "Energies are from the valence-band top, and states are counted down to −12 eV. A shell may have gaps between its marks, so its centre is a mean and needn't be a level. Weight in a distant band can pull a mark far out, and the centre too.", "The shares of the highest filled and the lowest empty state are means over any states that are degenerate with them. Those within 0.3 eV can differ, since a flatter band nearby can outweigh that state.", "These states are calculated without spin–orbit coupling, which would split Au 5d.", "The remaining notes are on the crystal's structure and ground state.", "The gap in r²SCAN+rVV10 is typically 20 to 30% too narrow, by our tests.", "With spin–orbit coupling a gap in r²SCAN+rVV10 is usually too narrow, so it needn't be nearer the real one than the gap without."], "caution": "Some of these results are doubtful; see the notes after them.", "structure": {"cell": {"a": 3.547, "b": 5.293, "c": 7.266, "alpha": 74.37, "beta": 86.2, "gamma": 91.03}, "sites": [["Na", "2i", 0.2258, 0.3298, 0.2319], ["Au", "2i", 0.2734, 0.1502, 0.8156], ["H", "2i", 0.0367, 0.4443, 0.5406], ["H", "2i", 0.2584, 0.3945, 0.9136], ["H", "2i", 0.2917, 0.9311, 0.6927]], "relaxed_in": "r²SCAN+rVV10", "starting_structure": "a calculated one from the Alexandria database"}, "values": {"filled_shells": {"Au 5d": {"electrons_per_atom": 9.7, "centre_eV": -2.7, "lower_mark_eV": -4.7, "upper_mark_eV": -1.6}, "H 1s": {"electrons_per_atom": 1.2, "centre_eV": -4.13, "lower_mark_eV": -7.0, "upper_mark_eV": -1.4}}, "shares_within_0.3_eV_of_the_valence_band_top_percent": {"Au 5d": 45, "H 1s": 18, "the rest": 37}, "shares_within_0.3_eV_of_the_conduction_band_bottom_percent": {"H 1s": 14, "Au 5d": 1, "the rest": 85}, "shares_of_the_highest_filled_state_percent": {"Au 5d": 44, "H 1s": 19, "the rest": 37}, "shares_of_the_lowest_empty_state_percent": {"H 1s": 5, "Au 5d": 1, "the rest": 94}}, "ground_state": {"method": "r²SCAN+rVV10", "program": "our DFT code", "energy_above_hull_meV_per_atom": 38, "magnetic_order": "none"}, "notes_on_the_results": {"notes": ["The rest of the states lies in shells that aren't named, such as most elements' outer s, or in no orbital, as between the atoms. At the conduction-band bottom it is so large that the named shells are a poor description. Most metals' empty p shells aren't projected on, so their neighbours' counts and shares take in part of that weight.", "The remaining notes are on the crystal's structure and ground state.", "The crystal's strongest bonds, judged by their lengths, formed layers before its relaxation, and now form a three-dimensional network."]}, "run_times": {"this_property": ["Our DFT code, r²SCAN+rVV10 single point with density of states (10 atoms, 140 k-points, 1,408-point k-mesh for the density of states): 33 s on 16 vCPUs (Intel Xeon)."]}}